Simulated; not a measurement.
{"formula": "CeSiBO5", "space_group": "P3_1", "property": "electric field gradients and quadrupole couplings", "method": {"name": "r²SCAN+U (U = 1 eV on Ce)", "program": "dft", "known_error": "In our tests on 74 crystals, none a known magnet or with a U, 83 quadrupole couplings lay typically 10% from the measured ones, but small ones can be far off, and in four salts with nearly degenerate d orbitals Fe's Mössbauer splittings were mostly 1.6 to 3 times too large."}, "notes": ["The gradients are for atoms at rest. Vzz is the tensor's principal value of largest size. A coupling is the size of eQVzz/h, for the isotope's tabulated quadrupole moment Q (Stone, IAEA, INDC(NDS)-0833, 2021). A site's number counts its element's sites in the structure's order.", "Spin–orbit coupling is left out, which can move the gradients at and beside Ce. In our tests it moved some heavy elements' by next to nothing, and Bi's in Bi₂Se₃ by over half.", "The gradients are those of the magnetic state, whose order, uneven filling of the orbitals or slight distortion can give a site a gradient or an asymmetry that the structure's symmetry forbids. Where it makes a site's atoms differ, the largest is given. An NQR line leaves out the hyperfine field of that order, which would split it.", "The remaining notes are on the crystal's structure and ground state.", "In our tests on UO₂, CeO₂ and CeF₃, the gap in r²SCAN+U was about 1 to 3 eV too narrow (against the measured gaps in Chen and Kaltsoyannis, J. Phys. Chem. C 126, 11426, 2022; Lukens et al., Chemical Science, 2023; and Itoh et al., Journal of Luminescence, 2009).", "r²SCAN+U can choose the wrong magnetic order, or give one to a crystal that really has none."], "caution": "Some of these results are doubtful; see the notes after them.", "values": {"sites": {"Ce": {"Vzz_1e21_V_per_m2": null}, "Si": {"Vzz_1e21_V_per_m2": 4.02, "asymmetry": 0.96}, "B": {"Vzz_1e21_V_per_m2": 0.56, "asymmetry": 0.86, "Vzz_axis": "at right angles to c", "isotope": "11B", "quadrupole_coupling_size_MHz": 0.546, "highest_NQR_line_MHz": 0.305}, "O1": {"Vzz_1e21_V_per_m2": 9.27, "asymmetry": 0.87, "isotope": "17O", "quadrupole_coupling_size_MHz": 5.74, "highest_NQR_line_MHz": 1.55}, "O2": {"Vzz_1e21_V_per_m2": 7.43, "asymmetry": 0.46, "isotope": "17O", "quadrupole_coupling_size_MHz": 4.6, "highest_NQR_line_MHz": 1.33}, "O3": {"Vzz_1e21_V_per_m2": 4.11, "asymmetry": 0.22, "isotope": "17O", "quadrupole_coupling_size_MHz": 2.54, "highest_NQR_line_MHz": 0.756}, "O4": {"Vzz_1e21_V_per_m2": 7.52, "asymmetry": 0.5, "isotope": "17O", "quadrupole_coupling_size_MHz": 4.65, "highest_NQR_line_MHz": 1.34}, "O5": {"Vzz_1e21_V_per_m2": 4.02, "asymmetry": 0.33, "isotope": "17O", "quadrupole_coupling_size_MHz": 2.49, "highest_NQR_line_MHz": 0.732}}}, "structure": {"cell": {"a": 6.858, "c": 6.698}, "sites": [["Ce", "3a", 0.0006, 0.412, 0], ["Si", "3a", 0.0018, 0.4168, 0.4989], ["B", "3a", -0.0141, 0.8852, 0.0264], ["O", "3a", -0.0057, 0.0535, 0.8912], ["O", "3a", 0.14, 0.3315, 0.3524], ["O", "3a", 0.1484, 0.6035, 0.6631], ["O", "3a", 0.3486, 0.1538, 0.3084], ["O", "3a", 0.5275, 0.3913, 0.6718]], "relaxed_in": "r²SCAN+U (U = 1 eV on Ce)", "starting_structure": "a measured one from the Crystallography Open Database"}, "ground_state": {"method": "r²SCAN+U", "program": "dft", "energy_above_hull_meV_per_atom": 0, "magnetic_order": "ferromagnetic", "kind_of_order_is_decided_in_this_method": false}, "notes_on_the_results": {"notes": ["In 10²¹ V/m², Vzz comes out as −16.9 (asymmetry 0.46) at Ce. That isn't given as a value, since the f shell may be partly filled, and this calculation can't be relied on for which of its orbitals are filled.", "By Löwdin's projections, B's p orbital along the axis of Vzz holds 0.57 electrons, and the two across it 0.60 each on average. These counts move charge from anions to cations, so they compare only between sites with like neighbours, and to about 0.03 electron. In our tests an imbalance of under 0.2 electron followed the gradient poorly.", "Where the asymmetry is near 1, Vzz's sign and axis say little.", "The remaining notes are on the crystal's structure and ground state.", "The magnetic order is undecided, since the lowest states are too close to rank with confidence.", "The electrons with a U may settle in several states, and this is the lowest that a search found in this cell."]}, "run_times": {"this_property": ["r²SCAN+U single point with electric field gradients (24 atoms, 180 k-points, spin-polarised): 76 s on 16 vCPUs (AMD EPYC).", "r²SCAN+U single point (24 atoms, 180 k-points, spin-polarised): 64 s on 16 vCPUs (AMD EPYC).", "Together these used 37 vCPU-minutes."]}}